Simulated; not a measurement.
{"formula": "In6IrSe2S", "space_group": "P1", "property": "Mössbauer parameters", "of": {"nucleus": "193Ir"}, "method": {"name": "r²SCAN+rVV10", "program": "dft", "known_error": "These runs use's own PAW data, which differ from the ground state's."}, "notes": ["Spin–orbit coupling is left out, which can move the gradients at and beside In and Ir. In our tests it moved some heavy elements' by next to nothing, and Bi's in Bi₂Se₃ by over half."], "structure": {"cell": {"a": 6.523, "b": 6.718, "c": 7.657, "alpha": 104.98, "beta": 98.49, "gamma": 118.76}, "sites": [["In", "1a", 0, 0, 0], ["In", "1a", 0.0076, 0.3456, 0.4286], ["In", "1a", 0.3634, 0.9769, 0.3248], ["In", "1a", 0.4192, 0.4727, 0.9229], ["In", "1a", 0.4986, 0.0811, 0.9335], ["In", "1a", 0.7602, 0.7935, 0.4397], ["Ir", "1a", 0.6638, 0.9243, 0.1609], ["Se", "1a", 0.4711, 0.4316, 0.5488], ["Se", "1a", 0.9083, 0.2299, 0.7506], ["S", "1a", 0.1595, 0.796, 0.5649]], "relaxed_in": "r²SCAN+rVV10", "starting_structure": "a calculated one from the Alexandria database"}, "values": {"sites": {"Ir": {"isomer_shift_mm_per_s": -0.26, "quadrupole_splitting_mm_per_s": 2.19, "Vzz_1e21_V_per_m2": 13.4, "asymmetry": 0.59, "Vzz_axis": "at 14° to its shortest bond (to In)"}}}, "ground_state": {"method": "r²SCAN+rVV10", "program": "dft", "energy_above_hull_meV_per_atom": 126, "magnetic_order": "none"}, "notes_on_the_results": {"notes": ["The parameters are for atoms at rest. Velocities are for the γ ray of 73 keV. The splitting has the sign of eQVzz, for the ground level's tabulated quadrupole moment Q of +751 mb (Stone, IAEA, INDC(NDS)-0833, 2021).", "By Löwdin's projections in the DFT code, Ir's d orbitals hold 8.27 electrons, and dxy + dx²−y² − (dxz + dyz)/2 − dz² is −0.04, with z along the axis of Vzz. These counts move charge from anions to cations, so they compare only between sites with like neighbours, and to about 0.03 electron. A positive imbalance makes Vzz more positive, but uneven p orbitals, which aren't counted, often outweigh it.", "The isomer shift is against Ir metal, from the density at the nucleus by a straight line that is fitted to the measured shifts of 7 sites. So few sites make the known error itself unsure, and five of them are complex ions, which we calculated in salts of our own choice."]}, "run_times": {"this_property": ["r²SCAN+rVV10 single point with electric field gradients (10 atoms, 1,560 k-points): 82 s on 16 vCPUs (Intel Xeon).", "r²SCAN+rVV10 single point with electric field gradients on a coarser k-mesh as a check (10 atoms, 800 k-points): 1.9 min on 16 vCPUs (Intel Xeon).", "r²SCAN+rVV10 single point (10 atoms, 384 k-points): 60 s on 16 vCPUs (AMD EPYC).", "Together these used 68 vCPU-minutes."]}}